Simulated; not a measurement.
{"formula": "MgV2O6", "space_group": "C2/m", "property": "relaxed structure and ground state", "method": {"name": "PBE", "program": "VASP 6.6.1", "in_general": "The crystal is relaxed with density functional theory in VASP, a plane-wave PAW code, using PBE, a GGA functional, with spin. DFT starts from a learned potential's guess (PET-MAD or PET-OMat) where that lies near the starting structure, and from the starting structure too where the guess goes far. A few collinear magnetic orders are tried wherever a moment survives, and the relaxation keeps the starting symmetry unless such an order lowers it. All this is at 0 K, for perfectly ordered crystals, without zero-point energy, spin–orbit coupling, a Hubbard U or long-range dispersion forces. VASP gives the energies, forces and stresses, and our own optimiser moves the atoms and the cell, with the stress corrected for the finite cutoff."}, "values": {"volume_Å3_per_atom": 13.74, "density_g_per_cm3": 2.98, "formation_energy_eV_per_atom": -2.465, "band_gap_eV": 2.46, "least_direct_gap_eV": 2.64, "magnetic_order": "none"}, "structure": {"cell": {"a": 10.106, "b": 3.474, "c": 7.092, "beta": 96.61}, "sites": [["Mg", "2a", 0, 0, 0], ["V", "4i", 0.2634, 0, 0.6919], ["O", "4i", 0.1255, 0, 0.7925], ["O", "4i", 0.215, 0, 0.3957], ["O", "4i", 0.3931, 0, 0.8655]], "relaxed_in": "PBE", "starting_structure": "a measured one from the Crystallography Open Database", "before_relaxation": {"space_group": "C2/m", "cell": {"a": 9.279, "b": 3.502, "c": 6.731, "beta": 111.77}, "sites": [["Mg", "2a", 0, 0, 0], ["V", "4i", 0.1949, 0, 0.6564], ["O", "4i", 0.0393, 0, 0.7236], ["O", "4i", 0.307, 0, 0.4348], ["O", "4i", 0.3483, 0, 0.8867]]}}, "measured": ["The calculation began from the structure of COD 1522587 (Ng and Calvo, Canadian Journal of Chemistry 50, 3619, 1972)."], "notes_on_the_results": {"notes": ["Relaxed MgV₂O₆: space group C2/m, 9 atoms in the primitive cell, 13.74 Å³ per atom, 2.98 g/cm³", "Neighbours: Mg has 6 O (2 at 2.05 and 4 at 2.20 Å) [MgO₆ octahedron, angles 76 to 104°]. V has 5 O (4 at 1.64 to 1.87 and 1 at 2.10 Å) [distorted VO₅ square pyramid]. O1 has 1 V at 1.64 Å and 1 Mg at 2.05 Å. O2 has 3 V (2 at 1.87 and 1 at 2.10 Å, the nearest two 137° apart). O3 has 1 V at 1.69 Å and 2 Mg at 2.20 Å. The shortest V–V distance is 3.21 Å, Mg–Mg 3.47 Å and Mg–V 3.51 Å.", "DFT ends in this structure both from the starting structure and from a learned potential's guess.", "Formation energy: −2.465 eV per atom, from hcp Mg (space group P6_3/mmc), bcc V (space group Im-3m) and O₂ molecules.", "Magnetism: no moments survive from a start with parallel spins.", "Band gap (PBE): 2.46 eV, indirect, from the zone-boundary point k = (0, 0, 0.5) to the zone-boundary point k = (0.5, 0.5, 0). The least direct gap is 2.64 eV, at a point near k = (0.06, 0, −0.33). Here k is in the reciprocal axes of the conventional cell."]}, "run_times": {"this_calculation": ["VASP, PBE single point, 3 runs (9 atoms): from 36 s (50 k-points, spin-polarised, light settings) to 57 s (162 k-points) on 16 vCPUs (AMD EPYC), summing to 2.1 min.", "The learned potential PET-OMat, finite-difference Hessian to precondition DFT's relaxation, 3 runs (9 atoms): 10 s each on 4 vCPUs (AMD EPYC), summing to 30 s.", "VASP, PBE relaxation, 3 runs (9 atoms): from 23 s (30 k-points, 2 steps) to 4.8 min (30 k-points, 20 steps) on 16 vCPUs, summing to 7.4 min.", "VASP, PBE single point with band energies (9 atoms, 80 k-points, bands at 221 k-points): 1.9 min on 16 vCPUs (AMD EPYC).", "Together these used 3.1 vCPU-hours."]}}